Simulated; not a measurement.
{"formula": "Ag2GaAlTe4", "space_group": "I-4", "property": "point defect", "of": {"defect": "Si on Al's site"}, "method": {"name": "r²SCAN+rVV10 supercell at one k-point, searched from several starting structures in PBEsol, corrected for its size, and set against HSE06's band edges", "program": "VASP 6.6.1, with our DFT code for the band edges and the permittivity, and pydefect 0.10.1 for the correction", "known_error": "Twenty donors' levels were 0.15 eV from measured ones on average, but the seven deeper than 0.1 eV were 0.4 off and the worst 1.4; formation energies were 0.5 eV off for Schottky and Frenkel pairs, nearly all in halides, and a like calculation of neutral oxygen vacancies was 0.8 eV off."}, "notes": ["Charges from +1 to −3 were calculated, in a supercell of 48 atoms whose images lie 11.7 Å apart. There, at one mean-value k-point, away from Γ, VASP relaxed 19 defect structures with PBEsol, and then, with r²SCAN+rVV10, the best at each charge that the defect held. A relaxation stops, often at its first step in the second functional, once it is predicted to gain under 4 meV more in the first or 8 meV in the second, and that gain is counted. One that runs out of steps may have up to 50 meV left. The size correction (after Kumagai and Oba) uses a static permittivity of 10.6 to 10.8 by axis.", "The remaining notes are on the crystal's structure and ground state.", "r²SCAN+rVV10 puts Cu's and Ag's filled d levels too high, so such a compound's gap is typically 0.6 to 1.1 eV too narrow, and can close.", "With spin–orbit coupling a gap in r²SCAN+rVV10 is usually too narrow, so it needn't be nearer the real one than the gap without."], "caution": "Some of these results are doubtful; see the notes after them.", "structure": {"cell": {"a": 6.339, "c": 12.021}, "sites": [["Ag", "2a", 0, 0, 0], ["Ag", "2c", 0, 0.5, 0.25], ["Ga", "2b", 0, 0, 0.5], ["Al", "2d", 0, 0.5, 0.75], ["Te", "8g", 0.2305, 0.25, 0.6254]], "relaxed_in": "r²SCAN+rVV10", "starting_structure": "a calculated one from the Open Quantum Materials Database"}, "values": {"host_band_gap_eV": 1.64, "stable_charges": [1, -1], "further_charges_may_be_stable": true, "transition_levels": [{"charges": "+1/-1", "above_valence_band_eV": 1.22, "below_conduction_band_eV": 0.42}], "formation_energy_with_fermi_level_at_valence_band_top_eV": {"+1": -0.12, "0": 1.17, "-1": 2.32, "-2": 4.46}, "formation_energy_with_fermi_level_in_mid_gap_eV": 0.7, "growth_for_these_energies": {"favours_the_defect": "most", "chemical_potentials_from_elements_at_0_K_eV": {"Si": 0.0, "Al": -1.22}, "in_equilibrium_with": ["elemental Si", "solid AgGaTe₂ from the Materials Project", "solid Ag₂Te from the Materials Project", "solid AgGaSiTe₄ from our own calculations"]}, "capture_of_a_carrier": {"charge_before": -1, "captures": "hole", "zero_phonon_line_eV": 1.15, "relaxation_energy_eV": 0.65, "mean_phonon_energy_meV": null, "huang_rhys_factor": null, "classical_barrier_to_nonradiative_capture_eV": null, "emission_peak_if_radiative_eV": 0.5, "emission_width_at_300_K_eV": 0.43}}, "ground_state": {"method": "r²SCAN+rVV10", "program": "our DFT code", "energy_above_hull_meV_per_atom": 1, "magnetic_order": "none"}, "notes_on_the_results": {"notes": ["Aligned by the mean electrostatic potential, HSE06's valence-band top lies 0.29 eV below r²SCAN+rVV10's, and its conduction-band bottom 0.18 eV above r²SCAN+rVV10's, whose gap is 1.18 eV with the supercell's settings. These values leave out spin–orbit coupling, which narrows the ground state's gap by 0.17 eV. Unless it is said below, a deep level stays put while those edges move, so its depth changes by that edge's shift.", "The level (+1/−1) takes more than one electron at once, but there the charge 0 lies 0.07 eV higher, so near that a negative U isn't shown.", "At a charge of +1, it has 4 Te at 2.56 Å, where Al had 4 Te at 2.62 Å. At a charge of −1, it has 2 Ag at 2.68 to 2.99 Å and 3 Te at 2.69 to 2.72 Å, where Al had 4 Te at 2.62 Å (of which 1 Te is now 4.34 Å away), and lies 2.0 Å off the site.", "At a charge of −1 the defect can capture a hole from the valence-band top, which frees 1.15 eV. The atoms then rearrange, by 13.9 amu^½ Å in mass-weighted distance, and give 0.65 eV to phonons, so the emission peaks at 0.50 eV. Of that relaxation, 0.03 eV is the correction for the cell's size, mostly for the ions' polarisation beyond it. The motion and its forces are only those within the cell. An atom moves by 1.5 Å or more, so that distance is too long if a like site lies nearer. By the forces that set off that motion, the phonons' mean energy is 8 meV, and so the Huang–Rhys factor is 83. That makes the band 0.17 eV wide at half its height in the cold, and 0.43 eV at 300 K. The two states' parabolas cross 0.09 eV up, which is the classical barrier to capture without light. Any error in HSE06's gap passes into these energies. This capture is at the level (0/−1), 1.15 eV above the valence-band top and 0.49 eV below the conduction-band bottom. That isn't among the levels above, since the state at a charge of 0 misses being stable by 0.07 eV where it comes nearest. In that state, with one unpaired electron and 64% of the atoms' spin on one Si and three Te, it has 4 Te at 2.65 Å, where Al had 4 Te at 2.62 Å. One pair of parabolas doesn't describe so long a move, so the phonons' energy, the Huang–Rhys factor and the barrier can't be trusted. In our tests in GaN, this method's emission peaks were 0.15 to 0.9 eV too low.", "These further numbers aren't settled. At a charge of 0 the search for a trapped electron found one that is bound by 0.38 eV, but only 21% of it lies on its leading atom. The distortion that traps the electron costs 0.28 eV, so that its light would peak at 0.98 eV.", "With the Fermi level at the valence-band top, the formation energy is 6.64 eV at a charge of −3. By these runs that charge is never stable, and in a larger cell the defect may not keep it.", "With the Fermi level less than 0.12 eV above the valence-band top its energy is below zero, so it would form until it had pushed the Fermi level back.", "At a charge of −1 it has moved so far that it is really an interstitial beside a vacancy. Only the nearest neighbours are listed, so longer bonds may be left out."]}, "run_times": {"this_property": ["Our DFT code, r²SCAN single point, 2 runs (8 atoms): 11 s (36 k-points) and 14 s (144 k-points) on 4 vCPUs.", "Our DFT code, r²SCAN single point with band energies, 3 runs (8 atoms): from 9 s (75 k-points, bands at 4 k-points) to 19 s (36 k-points, bands at 62 k-points) on 4 vCPUs (AMD EPYC), summing to 39 s.", "Our DFT code, HSE06 single point with band energies (8 atoms, 75 k-points, bands at 4 k-points): 2.1 min on 16 vCPUs (AMD EPYC).", "Our DFT code, r²SCAN DFPT Γ-point phonons, permittivity and Born charges with their ground state (8 atoms, 5×5×5 k-mesh, 7×7×7 k-mesh for the density and further k-points of its own for the field's response): 86 s on 16 vCPUs (AMD EPYC).", "pydefect, finite-size charge corrections, 25 runs: 2 to 3 s each on 4 vCPUs (Intel Xeon), summing to 51 s.", "Its runs, timed or not, include those on the perfect crystal, and any on an element, but not those behind its hull of competing phases."]}}